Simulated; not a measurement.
{"fragment": "Si2H6", "formula": "Si2H6", "covered_by": "Si*, 6 in the cell, or 5.4 a nm²", "face": "Mo(321)", "about": "Part of a network of reactions for the thermal atomic layer deposition of Mo on itself. The slab was cut from the crystal at rev-vdW-DF2's lattice (a = 3.149 Å), and is 8.2 Å thick, with its lowest 45% of atoms held. It has narrow (110) terraces, between close-packed steps. In rev-vdW-DF2's tests of this slab with Cl, CO and an adatom, a finer k-mesh than the energies' moved an energy of adsorption by up to 0.02 eV (0.9%), a wider cell (where the site was the same) by 0.010 eV (0.5%), and more held layers by 0.007 eV (0.4%), where the percentages are of those energies' mean size.", "method": "Plane-wave PAW DFT in our DFT code. rev-vdW-DF2 made the structures and vibrations, from starts that learned potentials proposed, and r²SCAN+rVV10, optB88-vdW and RPBE are single points on those structures. optB88-vdW is close kin to rev-vdW-DF2, so their agreement shows little. RPBE has no dispersion, so it binds large fragments too weakly, to the slab and to each other. A star marks what is adsorbed. Energies are electronic, with no zero-point energy unless they say so. PET-MAD ran with D3 dispersion. The slab is Mo66, with its lowest 30 atoms held, in a cell of 1.11 nm² by 27.5 Å, with a dipole correction. Its k-mesh is 2×2 shifted for structures and 3×3 for energies, which are extrapolated from a Gaussian smearing of 0.2 eV. Each energy had a search for lower electronic states. rev-vdW-DF2's also tested for a magnet, and the other methods have spin only where it found one. In a bond or a structure the slab's atoms are marked (s) and the layer's (l), and z is from the slab's highest atom under the layer alone. Atoms count as bonded within 1.22 times the sum of their covalent radii plus 0.1 Å, and hollows of different stacking aren't told apart. Wavenumbers are with the slab held still, so by the reduced mass the stretch of a bond to one of its atoms is too low, by up to about half where that atom is much the lighter. The layer is held still too, so the stretch of a heavy atom's bond to one of its light atoms can be several times too low. The layer serves as the surface. Its atoms stay near their places in the lowest arrangement found in which all touch the slab, and none of the slab's moves by over about 1.8 Å. Each energy is taken against that layer alone. Whatever the equation names is added to the whole layer. Whether such a layer would form, or last at a process's temperature, isn't tested here.", "the_layer_alone_in_rev-vdW-DF2": {"copies_by_their_bonds": {"Si to 6 Mo": 6}, "contacts_of_bonding_length_between_copies": {"Si–Si": 6}}, "known_errors": ["Against 9 binding energies of H, O and small molecules on Ru, Rh and Ir, derived from measurements, the mean absolute error was 0.33 eV (29% of the mean size) in rev-vdW-DF2, 0.49 (43%) in r²SCAN+rVV10, 0.33 (29%) in optB88-vdW and 0.29 (25%) in RPBE. In rev-vdW-DF2, all of them were too strong. RPBE's error is mostly that of NH₃ and two alkanes, which it binds too weakly or not at all. In rev-vdW-DF2, 7 differences between them of over 0.2 eV (0.61 on average) were 25% off, and 100% had the right sign. So rev-vdW-DF2 missed our pass mark (0.2 eV and 25%, with differences under 50% off and 85% right in sign). Trends between faces are barely tested. No measured case had a halogen, a precursor or a large ligand, or was on Mo or a compound.", "That check is of clean faces. Among spectators only two values were checked, water's binding among O on Ru and CO's barrier to burning among O on Rh (with 0.44 of a layer, against the measured 0.5), and the mean absolute error was 0.18 eV (20% of the mean size) in rev-vdW-DF2, 0.33 (37%) in r²SCAN+rVV10, 0.18 (21%) in optB88-vdW and 0.27 (30%) in RPBE. These are too few for a pass.", "A lower arrangement may exist. A fragment that is no step's reactant has seldom had such a start.", "Of 161 random states and tops on covered faces, a search twice as long from another seed found one lower by over 0.1 eV for 29 (18%), by 1.12 eV at most, and only a higher one for 25. It found one for 1 of the 2 that had none.", "In 14 random cases with no spin in the narrower cells, VASP's r²SCAN+rVV10 gave the saddles' heights over their two ends within 0.008 eV of this program's on average (1.0% of their mean size), and 0.04 eV at worst."], "search": "The learned potential PET-MAD relaxed 40 starts, and then 16 changes to the lowest. The starts brought the free molecule down onto the layer, and as that could bond its centre to the surface, 24 more were docked. Another learned potential relaxed the lowest again, with more starts. DFT relaxed 3 of the proposed structures. The given state is from one that was taken from the path of a step.", "reaction": "Si2H6(g) → Si2H6*", "in_rev-vdW-DF2": {"bonded": "Si to 2 Mo; H to 1 Mo (×3); Si to 3 Mo", "bonds_to_the_slab_Å": {"Si1–Mo(s)": [2.56, 2.65], "H4–Mo(s)": [1.89], "Si5–Mo(s)": [2.46, 2.54, 2.64], "H6–Mo(s)": [1.82], "H7–Mo(s)": [1.88]}, "own_bonds_Å": {"Si1–H2": 1.5, "Si1–H3": 1.5, "Si1–H4": 1.65, "Si1–Si5": 2.82, "Si5–H6": 1.67, "Si5–H7": 1.66, "Si5–H8": 1.5}, "bader_charge_e": -0.68, "bader_charges_e": {"Si1": 1.62, "H2": -0.65, "H3": -0.65, "H4": -0.58, "Si5": 1.3, "H6": -0.55, "H7": -0.56, "H8": -0.6}, "work_function_eV": {"the_layer_alone": 4.76, "with_it": 4.72}, "wavenumbers_cm-1": "108 181 188 257 289 333 381 451 486 577 592 608 650 704 923 1207 1258 1341 1364 1411 1488 2089 2098 2107", "structure_Å": "Si1 0.00 0.00 2.17; H2 -0.92 -1.04 2.75; H3 0.55 0.74 3.36; H4 1.27 -1.00 1.84; Si5 -2.32 1.54 1.73; H6 -3.75 0.79 1.30; H7 -2.96 3.07 1.86; H8 -2.56 1.18 3.17; Mo(s) -0.48 1.44 0.11; Mo(s) 1.53 -0.45 0.06; Mo(s) -3.50 0.81 -0.51; Mo(s) -2.49 3.47 0.09"}, "notes": ["So that value says nothing of the layer's effect, and isn't given."], "doubts": ["Some of these results are doubtful; see the notes after them."], "notes_on_the_results": {"doubts": ["On PET-MAD 35 of 40 starts of Si2H6* broke up, so it may split as it lands. Its state is only the lowest that stayed whole."]}, "run_times": ["a search for a fragment's layers with the learned potential PET-MAD (92 atoms): 1,812 s on 16 vCPUs (AMD EPYC).", "anneals by molecular dynamics, and relaxations with a learned potential, and not DFT (72 atoms): 118 s on one shared H100.", "relaxations with a learned potential, and not DFT, 2 runs (72 to 80 atoms): 1 to 7 s each on one shared H100.", "rev-vdW-DF2 relaxation of a slab in our DFT code, 6 runs (72 to 80 atoms): 49 to 227 s each on 16 vCPUs (AMD EPYC, Intel Xeon).", "rev-vdW-DF2 single point on a slab in our DFT code, with a search for lower electronic states, 5 runs (72 to 80 atoms): 68 to 1,466 s each on 16 vCPUs (AMD EPYC, Intel Xeon).", "a search for a fragment's poses with the learned potential PET-MAD (80 atoms): 406 s on 16 vCPUs (Intel Xeon).", "r²SCAN+rVV10 single point on a slab in our DFT code, with a search for lower electronic states, 2 runs (72 to 80 atoms): 165 to 173 s each on 16 vCPUs (AMD EPYC).", "optB88-vdW single point on a slab in our DFT code, with a search for lower electronic states, 2 runs (72 to 80 atoms): 57 s each on 16 vCPUs (AMD EPYC).", "RPBE single point on a slab in our DFT code, with a search for lower electronic states, 2 runs (72 to 80 atoms): 47 to 86 s each on 16 vCPUs (AMD EPYC, Intel Xeon).", "rev-vdW-DF2 force constants of an adsorbate by finite differences in our DFT code, 2 runs (80 atoms): 514 to 1,049 s each on 16 vCPUs (AMD EPYC, Intel Xeon)."]}